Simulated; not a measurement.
{"material": "amorphous TeO₂", "defect": "interstitial Li", "method": "These results are calculated by density functional theory, in the hybrid HSE06 unless a key names another functional. The film is modelled by 6 periodic cells, with no surface, which were chosen from 8 for a low energy and a wide gap. First the learned potential PET-MAD-S 1.6 quenched them from the melt at about 50 K/ps, with springs to keep hot anions from pairing. r²SCAN then aged each by keeping whichever of over 100 local disturbances lowered it, and r²SCAN+rVV10 relaxed it to zero stress. Plain r²SCAN then relaxed its atoms once more. Each site is a random hollow of a cell. The film only relaxes about the defect, and isn't melted or annealed with it, so an impurity that was there during growth may be bonded otherwise. The search can move the defect by a bond or more, and to another place at each charge. Our plane-wave PAW DFT code relaxed each charge at fixed volume and spin, first in r²SCAN (500 eV) from distorted starts and from the neighbouring charges' structures, and then in HSE06 (450 eV) from the best of those, at Γ. Spin–orbit coupling and zero-point motion are left out. Charged cells have Kumagai and Oba's correction, and vertical levels that of Gake et al., both in our own code, with the film's dielectric constants from perturbation theory in r²SCAN, at Γ in one to three of its cells.", "known_error": "In our tests, mostly on vacancies, H and main-group guests in oxides and nitrides, a site's thermodynamic level in HSE06 moved by 0.05 eV in VASP at the same structures (root mean square), by 0.2 in a cell four times as large, and by 0.2 with 60% more starts, which moved a mean of six sites by 0.1. Most hardly moved, and a few by 1 eV or more. Those starts moved HSE06's vertical levels by 0.4 eV, and formation energies in both HSE06 and r²SCAN by 0.2, apart from two sites in Si₃N₄. Where we compared them, HSE06's gaps of such cells lay from about 1.5 eV under measured ones (SiO₂ and AlN) to about 1 over (Nb₂O₅), so whether a level near an edge is in a real film's gap isn't settled.", "check_against_measurements": "In HSE06, eleven vertical levels in amorphous oxides were 0.9 eV from measured absorption, photoemission and detrapping energies (root mean square), which misses our bar of 0.6, though an absorption also has the attraction that these leave out. The error in a change was 1.2 eV, against 2.1 for predicting none. HSE06's thermodynamic levels in two silicate glasses failed against redox potentials in melts: under 80% of pairs were in order, and changes were worse than predicting none. A melt compensates each charge and these cells don't, and the errors follow the defect's charge, by about 1 eV for each unit.", "definitions": "A level is the Fermi level at which two relaxed charges are equal in energy, whatever barrier lies between them. A vertical level keeps the atoms of its first charge, and has no attraction between electron and hole. Each method's edges are its own highest filled and lowest empty levels of the same cell with nothing added. They can be tail states, and they and the film's own traps can lie on the miscoordinated atoms that a fast quench leaves. U is the level at which a charge gains an electron less that at which it loses one. It is given only at sites where every carrier is on or beside the defect, and the spin on the Li changes in both steps with no bond between anions made or broken, so its mean needn't be the difference of the mean levels. A carrier counts as spread if under about half of it lies in a sphere of 15 atoms' volume. So small a cell can't hold a shallow, hydrogen-like state. A state with no unpaired electron is spin-restricted. Each method has its own state of each charge, which is the lowest that it found, except that one with a spread carrier has to be 0.7 eV lower to count, and one with a carrier trapped elsewhere 0.5 eV. Charges that weren't tried can be lower, as the film itself can trap further carriers. A bond is any contact within 0.45 Å of the covalent radii's sum that no third atom bridges at over 80°. Formation energies have the Fermi level at the method's own valence edge, and exchange atoms with bcc Li. They leave out what the glass itself gained, where undoing the defect shows a gain. If the Li held all the change, its formal valence would be the charge. An atom's spin or share is that in its Voronoi cell.", "charges_tried": ["+1", "0"], "site": "5 of 6", "place_angstrom": [4.74, 2.8, 6.38], "the_host_cells_atoms_by_number_of_bonds_in_r2scan": {"O": {"1": 1, "2": 65, "3": 2}, "Te": {"3": 4, "4": 25, "5": 5}}, "structure_before_relaxing_made_from_the_r2scan_host": {"lattice_angstrom": [[12.574, 0.032, -0.291], [0.032, 11.665, -0.038], [-0.258, -0.028, 11.181]], "positions_angstrom": {"O1": [0.52, 10.68, 10.92], "O2": [9.91, 9.44, 11.04], "O3": [12.0, 6.35, 7.0], "O4": [8.89, 9.52, 8.34], "O5": [4.93, 3.18, 3.25], "O6": [6.46, -0.12, 7.55], "O7": [4.6, 9.56, 8.52], "O8": [0.68, 1.21, 1.85], "O9": [9.01, 0.64, 2.84], "O10": [11.09, 11.69, 1.12], "O11": [9.61, 11.72, 9.86], "O12": [6.36, 7.55, 6.19], "O13": [-0.22, 10.76, 5.29], "O14": [4.66, 12.08, 9.46], "O15": [1.42, 6.63, 9.07], "O16": [10.98, 7.54, 3.97], "O17": [11.36, 1.47, 5.53], "O18": [5.61, 6.87, 1.09], "O19": [7.03, 4.69, 2.58], "O20": [1.68, 0.6, 4.21], "O21": [7.21, 0.38, 4.92], "O22": [8.12, 9.42, 5.86], "O23": [4.59, 0.65, 3.87], "O24": [3.28, 0.11, 6.55], "O25": [2.53, 8.53, 4.22], "O26": [6.28, 4.88, 5.24], "O27": [0.02, 3.37, 7.54], "O28": [4.79, 9.3, 2.68], "O29": [5.61, 9.98, 0.07], "O30": [5.69, 5.47, 7.79], "O31": [7.09, 2.93, 7.93], "O32": [1.32, 0.84, 9.11], "O33": [3.72, 7.37, 7.41], "O34": [8.34, 7.42, 3.87], "O35": [7.58, 5.13, 9.59], "O36": [7.89, 8.66, 1.48], "O37": [6.65, 11.11, 2.4], "O38": [5.49, 1.29, 0.87], "O39": [0.52, 7.61, 2.52], "O40": [2.51, 8.98, 1.06], "O41": [3.1, 2.18, 10.62], "O42": [5.11, 4.01, 11.7], "O43": [0.84, 6.34, 4.96], "O44": [9.68, 4.63, 2.77], "O45": [0.65, 10.22, 2.67], "O46": [10.0, 9.7, 2.61], "O47": [5.34, 10.16, 5.55], "O48": [10.81, 9.16, 6.41], "O49": [1.93, 9.74, 8.71], "O50": [10.05, 4.81, 7.82], "O51": [2.04, 5.76, 11.63], "O52": [7.14, 1.06, 10.08], "O53": [2.51, 4.11, 2.59], "O54": [10.71, 2.78, 1.19], "O55": [10.77, 4.08, 5.16], "O56": [1.33, 8.16, 6.81], "O57": [4.98, 7.26, 4.18], "O58": [8.3, 6.22, 0.66], "O59": [10.3, 7.45, 8.75], "O60": [10.53, 5.27, -0.52], "O61": [3.19, 4.52, 9.29], "O62": [9.31, 2.81, 9.74], "O63": [8.18, 2.91, 4.42], "O64": [10.93, 11.56, 7.61], "O65": [2.87, 2.57, 7.71], "O66": [3.0, 2.61, 5.1], "O67": [12.52, 3.76, 3.04], "O68": [0.62, 3.38, 0.46], "Te69": [6.67, 8.85, 4.73], "Te70": [9.38, 10.82, 1.13], "Te71": [9.65, 7.74, 2.56], "Te72": [0.66, 9.06, 1.11], "Te73": [5.09, 2.16, 10.44], "Te74": [8.06, 4.77, 4.2], "Te75": [10.74, 3.15, 3.32], "Te76": [2.0, 1.42, 6.29], "Te77": [3.09, 9.16, 7.18], "Te78": [2.12, -0.57, 10.08], "Te79": [0.92, 4.69, 1.84], "Te80": [2.96, 6.22, 10.08], "Te81": [5.95, 10.69, 9.18], "Te82": [5.45, 0.39, 5.89], "Te83": [9.3, 8.22, 6.93], "Te84": [7.28, 1.23, 3.2], "Te85": [7.06, 7.59, 0.18], "Te86": [10.67, 11.23, 5.78], "Te87": [1.27, 6.26, 6.94], "Te88": [11.96, 1.75, 0.25], "Te89": [10.88, 2.98, 6.72], "Te90": [5.0, 6.13, 6.02], "Te91": [8.67, 4.44, 11.09], "Te92": [3.6, 7.85, 2.86], "Te93": [8.45, 1.45, 8.8], "Te94": [0.02, 11.86, 3.44], "Te95": [11.26, 5.83, 8.82], "Te96": [3.37, 2.03, 3.28], "Te97": [0.31, 8.09, 4.4], "Te98": [7.46, 4.74, 7.73], "Te99": [5.14, 4.82, 2.17], "Te100": [10.5, 10.14, 9.27], "Te101": [1.91, 2.93, 9.31], "Te102": [4.96, 10.93, 1.55], "Li103": [4.74, 2.8, 6.38]}}, "gap_in_hse06_ev": 3.88, "gap_in_r2scan_ev": 3.06, "levels": [{"charges": "+1/0", "above_valence_edge_in_hse06_ev": 2.96, "below_conduction_edge_in_hse06_ev": 0.92, "above_valence_edge_in_r2scan_ev": 2.4, "notes_on_hse06": ["Here a carrier lies mainly on the film's atoms beyond the defect's first neighbours at charge 0, in a trap that the film has anyway or that the defect made."]}], "states_in_hse06": [{"charge": "+1", "unpaired_electrons": 0, "lowest_of_the_charges_tried_at_fermi_levels": "below 2.96 eV", "formation_energy_in_r2scan_ev": -3.97, "correction_included_in_hse06_ev": 0.11, "bonds_of_the_added_Li": "O at 1.88, O at 1.91, O at 1.94 Å", "unpaired_electrons_tried_in_either_method": [0], "starts": {"HSE06": 1, "r²SCAN": 7}, "largest_force_ev_per_angstrom": 0.041, "relaxed_positions_of_atoms_that_moved_over_0.15_angstrom": {"O26": [6.21, 4.89, 5.1], "O30": [5.61, 5.28, 7.63], "O42": [5.23, 3.95, 11.62], "O57": [4.99, 7.11, 4.02], "Te90": [4.99, 6.16, 5.78], "Li103": [4.32, 3.89, 7.88]}}, {"charge": "0", "unpaired_electrons": 1, "carriers": "some trapped elsewhere in the film", "lowest_of_the_charges_tried_at_fermi_levels": "above 2.96 eV", "formation_energy_in_r2scan_ev": -1.57, "bonds_of_the_added_Li": "O at 1.89, O at 1.89, O at 1.99 Å", "atoms_with_most_spin": [{"atom": "Te98", "spin": 0.43, "from_the_added_atom_angstrom": 3.5, "bonds": "O at 1.93, O at 2.02, O at 2.03, O at 2.25 Å"}, {"atom": "O35", "spin": 0.1, "from_the_added_atom_angstrom": 3.7, "bonds": "Te at 1.92, Te at 2.02 Å"}], "other_minima": [{"uncorrected_energy_over_this_in_hse06_ev": 0.66, "unpaired_electrons": 1}], "unpaired_electrons_tried_in_either_method": [1], "starts": {"HSE06": 3, "r²SCAN": 12}, "largest_force_ev_per_angstrom": 0.013, "relaxed_positions_of_atoms_that_moved_over_0.15_angstrom": {"O5": [4.92, 3.07, 3.12], "O19": [7.08, 4.5, 2.46], "O26": [5.99, 4.93, 4.75], "O30": [5.69, 5.2, 7.4], "O31": [7.4, 3.1, 7.81], "O33": [3.65, 7.33, 7.7], "O35": [7.51, 4.99, 9.62], "O51": [2.07, 5.63, 11.56], "O52": [7.1, 1.29, 10.05], "O57": [5.02, 7.35, 4.06], "Te77": [3.12, 9.07, 7.32], "Te90": [5.01, 6.15, 5.79], "Te93": [8.43, 1.63, 8.77], "Te98": [7.7, 4.99, 7.61], "Li103": [4.41, 3.91, 7.9]}}]}